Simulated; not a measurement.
{"formula": "CaV2O6", "space_group": "C2/m", "property": "the electronic and static permittivities, Born charges and optical vibrations at Γ", "method": {"name": "the dielectric response, starting from the crystal as relaxed in PBE", "program": "our DFT code", "run_in": "PBE", "as_run": ["Our DFT code calculated the response to a field and the vibrations at Γ by perturbation theory in PBE, for the relaxed crystal."], "by_quantity": ["birefringence: PBE, of the electrons alone, at long wavelengths; in size", "refractive index: PBE, of the electrons alone, at long wavelengths"], "in_general": "Perturbation theory gives the electronic permittivity and, except in most magnets, the Born charges. Where it can't take the ground state's functional, another stands in. Harmonic vibrations give the ions' part. Against measurements, r²SCAN's electronic permittivity was typically 5% off (HSE06's 2%), at worst 31% high or 66% low, and the top frequency 3%. Across 120 crystals, r²SCAN's static permittivity was typically 4% off below 20, and 21% above. Our DFT code gives the electrons' response and force constants. A repeat uses VASP. Our own scripts take slopes where runs give only forces or Berry phases, impose symmetry and sum rules, find the modes, and apply Gonze and Lee's formulas."}, "notes": ["Our DFT code calculated the response to a field and the vibrations at Γ by perturbation theory in PBE, for the relaxed crystal."], "structure": {"cell": {"a": 10.854, "b": 3.652, "c": 7.238, "beta": 100.4}, "sites": [["Ca", "2a", 0, 0, 0], ["V", "4i", 0.2549, 0, 0.6778], ["O", "4i", 0.1296, 0, 0.7734], ["O", "4i", 0.2362, 0, 0.397], ["O", "4i", 0.3835, 0, 0.849]], "relaxed_in": "PBE", "starting_structure": "a calculated one from the Materials Project"}, "values": {"electronic_permittivity": 3.74, "static_permittivity": 11.8, "refractive_index": 1.934, "birefringence": 0.31, "lowest_optical_vibration_at_Γ_in_cm⁻¹": 72, "highest_vibration_at_Γ_without_the_longitudinal_shift_in_cm⁻¹": 977, "highest_vibration_at_Γ_with_the_longitudinal_shift_in_cm⁻¹": 1023}, "notes_on_the_results": {"notes": ["Electronic permittivity ε∞, with the ions held: 4.41 along b, and from 3.20 to 3.61 in the plane of a and c, with a mean of 3.74. Well below the gap and above the vibrations, the mean gives a refractive index of 1.934, and the birefringence is 0.310.", "Born charges in e, as means over directions: Ca +3.07 (principal values +2.47, +3.29 and +3.44), V +4.13 (principal values +2.94, +3.55 and +5.91), O1 −1.44 (principal values −3.02, −0.79 and −0.52), O2 −2.31 (principal values −4.82, −1.79 and −0.32), O3 −1.91 (principal values −3.54, −1.53 and −0.67).", "Static permittivity, with the ions free and the cell held: 18.7 along b, and from 7.10 to 9.51 in the plane of a and c, with a mean of 11.8. Of the 8.03 that the ions add to the mean, 2.07 comes from the vibration at 307 cm⁻¹ (kinetic energy 76% O and 18% Ca), 1.52 from that at 193 cm⁻¹ (80% Ca and 16% O) and 1.39 from that at 455 cm⁻¹ (92% O). The lowest vibration that adds 0.1 or more is at 122 cm⁻¹ (97% O), and adds 0.17. The polar vibrations' mean frequency, weighted by what each adds and taken over inverse squares, is 254 cm⁻¹.", "Optical vibrations at Γ, without the longitudinal shift, run from 72 to 977 cm⁻¹, and number 24. The lowest one's kinetic energy is 81% O and 19% V, and the highest one's 80% O and 20% V. With the field that a long polar wave brings, the highest frequency in any direction is 1023 cm⁻¹, and that vibration's kinetic energy is 73% O and 26% V."]}, "run_times": {"this_calculation": ["Our DFT code, PBE DFPT Γ-point phonons, permittivity and Born charges with their ground state (9 atoms, 120 k-points): 92 s on 16 vCPUs (Intel Xeon)."]}}